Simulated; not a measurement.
{"formula": "ThAgSn", "space_group": "P6_3/mmc", "property": "Mössbauer parameters", "of": {"nucleus": "119Sn"}, "method": {"name": "r²SCAN", "program": "dft", "known_error": "In our tests its isomer shifts missed 27 measured ones by 0.12 mm/s on average, and its splittings were typically a quarter off, and too large for tin(II)."}, "notes": ["The parameters are for atoms at rest. Velocities are for the γ ray of 23.87 keV. The splitting has the sign of eQVzz, for the excited level's tabulated quadrupole moment Q of −132 mb (Stone, IAEA, INDC(NDS)-0833, 2021).", "The isomer shift is against CaSnO₃ or SnO₂, from the density at the nucleus by a straight line that is fitted to the measured shifts of 27 sites. How well it ranks similar crystals hasn't been tested.", "Spin–orbit coupling is left out, which can move the gradients at and beside Th and Sn. In our tests it moved some heavy elements' by next to nothing, and Bi's in Bi₂Se₃ by over half."], "structure": {"cell": {"a": 4.787, "c": 7.684}, "sites": [["Th", "2a", 0, 0, 0], ["Ag", "2c", "1/3", "2/3", 0.25], ["Sn", "2d", "1/3", "2/3", 0.75]], "relaxed_in": "r²SCAN", "starting_structure": "a calculated one from the Open Quantum Materials Database"}, "values": {"sites": {"Sn": {"isomer_shift_mm_per_s": 1.71, "quadrupole_splitting_mm_per_s": 0.31, "Vzz_1e21_V_per_m2": -3.71, "asymmetry": 0, "Vzz_axis": "along c"}}}, "ground_state": {"method": "r²SCAN", "program": "dft", "energy_above_hull_meV_per_atom": 0, "magnetic_order": "none"}, "notes_on_the_results": {"notes": ["By Löwdin's projections, Sn's valence shell holds 1.37 s and 3.24 p electrons, of which the p orbital along the axis of Vzz holds 1.13 electrons, and the two across it 1.06 each on average. These counts move charge from anions to cations, so they compare only between sites with like neighbours, and to about 0.03 electron. In our tests an imbalance of under 0.2 electron followed the gradient poorly. In a few test crystals an s electron was worth about +3.6 mm/s of shift, and a p electron −0.4."]}, "run_times": {"this_property": ["r²SCAN single point with electric field gradients (6 atoms, 3,179 k-points): 15 s on 16 vCPUs (Intel Xeon).", "r²SCAN single point with electric field gradients (6 atoms, 1,521 k-points): 20 s on 4 vCPUs (Intel Xeon).", "r²SCAN single point (6 atoms, 847 k-points): 17 s on 4 vCPUs (Intel Xeon).", "Together these used 6.5 vCPU-minutes."]}}